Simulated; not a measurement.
{"title": "First ligand exchange, on AlN(10-10), with one NH₂ on each top Al and one H on each top N: GaMe₃ binds at N–H and loses Me as CH₄", "sort": "first ligand exchange", "process": "Steps of this sort occur in a precursor's half-cycle of atomic layer deposition. These molecules and this surface are one of many combinations that were calculated for comparison, and need not be a working process.", "equation": "N–H* + GaMe₃ → N–GaMe₂* + CH₄", "notation": "A star marks what is bound to the surface. Me is methyl.", "surface": "AlN(10-10), with one NH₂ on each top Al and one H on each top N", "molecules": ["GaMe₃, trimethylgallium (TMGa)", "CH₄, methane"], "series": [{"series": "on several surfaces: GaMe₃ binds at X–H and loses Me as CH₄", "what_changes": "the surface", "here": "AlN(10-10), with one NH₂ on each top Al and one H on each top N"}, {"series": "on AlN(10-10), with one NH₂ on each top Al and one H on each top N: MMe₃ binds at N–H and loses Me as CH₄", "what_changes": "the central atom M", "here": "Ga"}], "method": {"slab": "The slab was cut from the bulk crystal, with 4 bilayers and the same ending on its back. That and the lowest 2 bilayers are held. The best arrangements from annealing with the learned potential PET-MAD-S were at most 0.01 eV lower in DFT. The cell has r²SCAN+rVV10's own lattice constants. For this record DFT relaxed all but the 72 held atoms of the slab's 144 (Al₄₈N₆₀H₃₆), in a periodic cell of 10.56 by 9.95 Å at 118° (0.93 nm²) that is 30 Å high. Any DFT that went into making the slab beforehand, as for its lattice constants, was done in our DFT code, another plane-wave PAW code.", "dft": "Plane-wave PAW DFT in VASP 6.6.1, with a cutoff of 500 eV, the Γ point alone, Gaussian smearing of 0.01 eV and a dipole correction. Each gas is one molecule in a box, at the same cutoff. The PAW datasets are VASP's Al, C_GW_new, Ga_d, H_GW and N_GW_new, whose projectors are applied in real space on slabs. Structures were converged on r²SCAN+rVV10's own forces, to 0.03 eV/Å unless a doubt says otherwise, by our optimiser, in which a learned potential only chooses the next point. Each energy is then a single point from a fresh start, with its total moment held at a whole number. Where a closed shell on a slab had orbitals that polarise easily, or a narrow gap, a start with opposed moments was tried too, and a triplet if that won, if the gap was narrow or, in r²SCAN+rVV10, if one atom had filled and empty levels close together. A molecule with a small gap was tried at other total moments. Other methods began from r²SCAN+rVV10's moments, and on a slab kept an open shell's total. The lowest state is given, and that search can miss a lower one. The values in HSE06-D3(BJ), rev-vdW-DF2 and RPBE are such single points on r²SCAN+rVV10's structures, and not those methods' own minima or saddles. RPBE has no dispersion term, so can put a state that dispersion binds, as it does a large adsorbed molecule, far too high. Short launches in RPBE start each run, seed its spins, and print the charges of r²SCAN+rVV10's orbitals, which they then hold still. Their energies and forces, of which VASP can warn, aren't used.", "search": "Paths were searched with the potential PET-MAD (PET-MAD-S 1.6, learned from r²SCAN without spin), with D3(BJ) added. From 28 choices of reacting atoms it relaxed 277 poses with the bonds half made, tried to climb from 35 of them to saddles, and drove the bonds from 20 other starts, and found 33 paths, repeats included. The choices were of these sorts: at an NH₂ bonded to one Al, with that group's own hydrogen; at an NH bonded to three Al, with that group's own hydrogen; at an NH₂ bonded to one Al, with the proton of a neighbour, an NH₂ bonded to one Al; at an NH bonded to three Al, with the proton of a neighbour, an NH₂ bonded to one Al; at an NH₂ bonded to one Al, with the proton of a neighbour, an NH bonded to three Al; at an NH bonded to three Al, with the proton of a neighbour, an NH bonded to three Al; at an NH bonded to three Al, with that group's own hydrogen, from a start that also touches an NH₂ bonded to one Al; at an NH₂ bonded to one Al, with that group's own hydrogen, from a start that also touches an NH bonded to three Al; and 2 more. A second learned potential made 171 further searches for saddles and relaxed 200 poses of the adsorbed gas. The path that is given began as the second potential's proposal. 10 of the lowest paths were then tried in DFT. The record gives one that runs downhill from the gas if there is one, and otherwise the lowest, preferring those without side reactions. Each saddle has a negative curvature in DFT, and was followed down on both sides. A lower path, or another reaction altogether, may exist. Any barrier between the gas and the path's start wasn't searched for in DFT.", "zero_point_terms": "They are harmonic, from the vibrations of 15 atoms at and around the reacting bonds, with all the others held. Each is for r²SCAN+rVV10's own states, and needn't suit a method whose value is between others. None is given for a value whose free molecule isn't wholly among those atoms. DFT's are from central differences of 0.03 Å, which soften the turning of an X–H, so that a free H₂'s or HF's reads up to about 200i cm⁻¹. "}, "known_errors": ["This sort of step missed our check against measurements. Against 4 measured apparent activation energies, of silanes with silica's OH and of water with Al–CH₃, with zero-point terms added, r²SCAN+rVV10 was off by 0.27 eV on average (31% of their mean size), and too low in 2. On the same structures the error was 0.26 eV (30%) in HSE06-D3(BJ), 0.28 eV (33%) in rev-vdW-DF2, 0.48 eV (56%) in RPBE. Of 5 differences over 0.3 eV between those cases, r²SCAN+rVV10 had the right sign in 3, and was off by 0.45 eV (55%) on average. One reference was measured in supercritical CO₂, and one is our slope through two measured rates. No barrier of a metal precursor, or on a nitride, was checked. As a rough test of energies, one molecule's ligand exchanges in r²SCAN+rVV10 released this share of a whole cycle's measured heat, which includes the film's condensation: 72% for Al₂O₃. These checks, and any counts of repeated searches, are from calculations in our DFT code, another code. On our DFT code's structures for 81 cases, VASP's barriers and energies differed from that code's by a mean 0.016 eV in r²SCAN+rVV10 (1.4% of their mean size), by 0.009 eV or less in HSE06-D3(BJ) and RPBE (under 1%), and by 0.031 eV in rev-vdW-DF2 (3%). In the 38 quickest of 64 cases that were repeated whole, r²SCAN+rVV10's values differed by a median 0.013 eV (1%). But three of those searches ended with another path or site, and had values up to fourfold, or 1.5 eV, apart.", "In 97 random steps of this kind, searched with one potential, a second search with twice the tries found a path more than 0.1 eV lower, or one with no barrier, in 16, where barriers averaged 0.9 eV. Three slower ones hadn't ended, and neither search can find a mechanism that wasn't among its routes.", "In our DFT code, a finer k-mesh moved barriers and reaction energies by under 0.01 eV on average (under 1%), and by 0.17 eV at most.", "Energies are electronic ones, extrapolated to no smearing, with no zero-point, thermal or entropy terms and no spin–orbit coupling. They hold for this slab and coverage, and the slab's size wasn't varied for this case."], "doubts": ["Some of these results are doubtful; see the notes after them."], "reacting_bonds": {"site_and_mechanism": "at an NH₂ bonded to one Al, with the proton of a neighbour, an NH₂ bonded to one Al", "bonds_to_form": ["H111–C146", "Ga145–N103"], "bonds_to_break": ["N109–H111", "Ga145–C146"], "pairs_that_the_search_drew_together": ["H104–N109"], "bonds_free_to_break_or_stay": ["N103–H104"]}, "outcome": "One saddle was found on the path.", "values": [{"quantity": "barrier", "definition": "The energy of the saddle less that of the path's start.", "eV": {"r²SCAN+rVV10": 1.4, "HSE06-D3(BJ)": 1.45, "rev-vdW-DF2": 1.34, "RPBE": 1.24}, "agreement": "The slab's 3 methods with dispersion span 0.11 eV, or 8% of r²SCAN+rVV10's value.", "zero_point_term_to_add_eV": {"r²SCAN+rVV10": -0.14}}, {"quantity": "saddle's energy from the gas", "definition": "The energy of the saddle less that of the reactants apart. It's negative where the saddle lies below the gas's level.", "eV": {"r²SCAN+rVV10": 0.31, "HSE06-D3(BJ)": 0.32, "rev-vdW-DF2": 0.46, "RPBE": 1.47}, "agreement": "The slab's 3 methods with dispersion agree on the sign, and span 0.15 eV, or 48% of r²SCAN+rVV10's value. RPBE, without dispersion, has the same sign as r²SCAN+rVV10."}, {"quantity": "reverse barrier", "definition": "The energy of the saddle less that of the path's end.", "eV": {"r²SCAN+rVV10": 1.08, "HSE06-D3(BJ)": 1.13, "rev-vdW-DF2": 1.13, "RPBE": 1.43}, "agreement": "The slab's 3 methods with dispersion span 0.05 eV, or 5% of r²SCAN+rVV10's value.", "zero_point_term_to_add_eV": {"r²SCAN+rVV10": -0.06}}, {"quantity": "largest rise", "definition": "Each method's own largest rise from one state to a later one, between the reactants and the products, among the states that it calculated. In r²SCAN+rVV10 it's from the path's start to the saddle.", "eV": {"r²SCAN+rVV10": 1.4, "HSE06-D3(BJ)": 1.45, "rev-vdW-DF2": 1.34, "RPBE": 1.47}, "agreement": "The slab's 3 methods with dispersion span 0.11 eV, or 8% of r²SCAN+rVV10's value.", "zero_point_term_to_add_eV": {"r²SCAN+rVV10": -0.14}}, {"quantity": "adsorption energy", "definition": "The energy of the path's start less that of the reactants apart. It's negative where the gas binds, before it reacts. Only places near the reacting sites were searched.", "eV": {"r²SCAN+rVV10": -1.1, "HSE06-D3(BJ)": -1.13, "rev-vdW-DF2": -0.88, "RPBE": 0.23}, "agreement": "The slab's 3 methods with dispersion agree on the sign, and span 0.25 eV, or 23% of r²SCAN+rVV10's value. RPBE, without dispersion, has the opposite sign to r²SCAN+rVV10."}, {"quantity": "reaction energy", "definition": "The energy of the products apart less that of the reactants apart. It's negative where the step releases energy. The surface after was relaxed from this path's end, and may not be in its lowest form.", "eV": {"r²SCAN+rVV10": -0.89, "HSE06-D3(BJ)": -0.92, "rev-vdW-DF2": -0.81, "RPBE": -0.24}, "agreement": "The slab's 3 methods with dispersion agree on the sign, and span 0.11 eV, or 12% of r²SCAN+rVV10's value. RPBE, without dispersion, has the same sign as r²SCAN+rVV10."}, {"quantity": "reaction energy to the lowest product found", "definition": "The same equation's energy, to the lowest product of a separate search over sites and conformers, which a learned potential proposed and DFT relaxed. No path to that product was calculated. This case's series take this value. Its route or site, before it relaxed: at an NH bonded to three Al, with that group's own hydrogen. In it N94 is bonded to Al75, Al77, Al88 and Ga145; Ga145 is bonded to C150, C154, N103 and N94.", "eV": {"r²SCAN+rVV10": -1.86, "HSE06-D3(BJ)": -1.91, "rev-vdW-DF2": -1.63, "RPBE": -0.58}, "agreement": "The slab's 3 methods with dispersion agree on the sign, and span 0.28 eV, or 15% of r²SCAN+rVV10's value. RPBE, without dispersion, has the same sign as r²SCAN+rVV10."}, {"quantity": "reaction energy before anything leaves", "definition": "The energy of the path's end less that of the reactants apart.", "eV": {"r²SCAN+rVV10": -0.77, "HSE06-D3(BJ)": -0.81, "rev-vdW-DF2": -0.67, "RPBE": 0.04}, "agreement": "The slab's 3 methods with dispersion agree on the sign, and span 0.14 eV, or 18% of r²SCAN+rVV10's value. RPBE, without dispersion, has the opposite sign to r²SCAN+rVV10."}, {"quantity": "desorption energy of what leaves", "definition": "The energy of the products apart less that of the path's end. It includes the surface's relaxation afterwards, and no barrier to it was searched for.", "eV": {"r²SCAN+rVV10": -0.12, "HSE06-D3(BJ)": -0.11, "rev-vdW-DF2": -0.14, "RPBE": -0.28}, "agreement": "The slab's 3 methods with dispersion agree on the sign, and span 0.03 eV, or 25% of r²SCAN+rVV10's value. RPBE, without dispersion, has the same sign as r²SCAN+rVV10.", "zero_point_term_to_add_eV": {"r²SCAN+rVV10": -0.01}}], "rate_constants": {"about": "log₁₀ of rates in s⁻¹ over one saddle at one site, by harmonic transition-state theory. Each takes its method's energies, and r²SCAN+rVV10's quantum vibrations of the atoms that the zero-point terms cover, with those under 50 cm⁻¹ raised to that. The spread is that of the methods with dispersion. It isn't the whole error, since tunnelling, other paths, anharmonic motion and the other atoms' entropy are left out. None is given where a barrier is too low for the theory, or from a molecule that the method binds by under 3kT. They haven't been checked against measurements, and aren't rates of growth or etching.", "tables": [{"of": "From the path's start over the saddle. The molecule can desorb instead, so this doesn't rank gases by how readily they react.", "rates": [{"celsius": 100, "log10_per_second": {"r²SCAN+rVV10": -4.4, "HSE06-D3(BJ)": -5.0, "rev-vdW-DF2": -3.5, "RPBE": null}, "spread_in_decades": 1.5}, {"celsius": 200, "log10_per_second": {"r²SCAN+rVV10": -0.7, "HSE06-D3(BJ)": -1.2, "rev-vdW-DF2": 0.0, "RPBE": null}, "spread_in_decades": 1.2}, {"celsius": 300, "log10_per_second": {"r²SCAN+rVV10": 1.6, "HSE06-D3(BJ)": 1.3, "rev-vdW-DF2": 2.2, "RPBE": null}, "spread_in_decades": 0.9}, {"celsius": 400, "log10_per_second": {"r²SCAN+rVV10": 3.3, "HSE06-D3(BJ)": 3.0, "rev-vdW-DF2": 3.8, "RPBE": null}, "spread_in_decades": 0.8}]}]}, "notes": ["HSE06-D3(BJ)'s exact exchange is on VASP's coarser grid (PRECFOCK = Fast). "], "states": {"about": "All of these are r²SCAN+rVV10's, unless a key names another method. An atom's number is its place in the cell, and a bonded neighbour is any atom within about 1.3 times the sum of the covalent radii, which at a saddle can be a mere contact. Energies count from the surface before the step, with any arriving gas far away. An imaginary wavenumber is from DFT's curvature along a direction that the optimiser's model gave, so its size is roughly a lower limit. Stiff vibrations are the harmonic ones above 1300 cm⁻¹, of the atoms around the reacting bonds alone. A slab's gap and edges are those of the whole thin slab at its k-points, surface states and underside included, so they aren't the material's own. Where a molecule has no bound empty level, its LUMO is a state of its box. The dipole is the whole cell's, and is positive where its positive end is on top. Bader's charges are from VASP's smooth valence density, in basins that critic2 found, and in tests lay up to 0.23 e from those of our DFT code (about 6% of Si's, and 10% of H's). ", "in_order": [{"state": "the surface before the step", "is": "a minimum", "lengths_Å": {"N109–H111": 1.01, "H104–N109": 2.23, "N103–H104": 1.02}, "stiff_vibrations_per_cm": [1561, 1579, 3450, 3457, 3555, 3558], "bonded_neighbours_Å": {"N103": "H105 1.01, H104 1.02, Al87 1.83", "H104": "N103 1.02", "N109": "H111 1.01, H110 1.02, Al89 1.83", "H111": "N109 1.01"}, "bader_charges_e": {"N103": -1.62, "H104": 0.44, "N109": -1.63, "H111": 0.4}, "gap_eV": {"r²SCAN+rVV10": 4.14, "HSE06-D3(BJ)": 4.92}, "band_edges_from_the_vacuum_eV": {"r²SCAN+rVV10": {"highest_filled": -5.27, "lowest_empty": -1.13}, "HSE06-D3(BJ)": {"highest_filled": -5.92, "lowest_empty": -1.0}}, "dipole_e_Å": 0.0}, {"state": "the arriving gas", "is": "a molecule of GaC₃H₉", "lengths_Å": {"Ga145–C146": 1.96}, "stiff_vibrations_per_cm": [1441, 1447, 3015, 3088, 3118], "bonded_neighbours_Å": {"Ga145": "C146 1.96, C154 1.96, C150 1.96", "C146": "H149 1.09, H147 1.09, H148 1.10, Ga145 1.96"}, "bader_charges_e": {"Ga145": 1.25, "C146": -0.35}, "homo_lumo_gap_eV": {"r²SCAN+rVV10": 5.4, "HSE06-D3(BJ)": 6.14}}, {"state": "the path's start", "is": "a minimum", "energy_eV": -1.1, "lengths_Å": {"H111–C146": 2.42, "Ga145–N103": 2.15, "N109–H111": 1.01, "Ga145–C146": 2.0, "H104–N109": 2.32, "N103–H104": 1.02}, "bonded_neighbours_Å": {"N103": "H105 1.02, H104 1.02, Al87 1.89, Ga145 2.15", "H104": "N103 1.02", "N109": "H111 1.01, H110 1.02, Al89 1.83", "H111": "N109 1.01", "Ga145": "C150 1.98, C146 2.00, C154 2.00, N103 2.15", "C146": "H149 1.09, H148 1.10, H147 1.10, Ga145 2.00"}, "bader_charges_e": {"N103": -1.6, "H104": 0.44, "N109": -1.65, "H111": 0.41, "Ga145": 1.32, "C146": -0.36, "sum over the atoms from the gas": -0.11}, "gap_eV": {"r²SCAN+rVV10": 3.98, "HSE06-D3(BJ)": 4.71}, "dipole_e_Å": -0.49}, {"state": "the saddle", "is": "a saddle", "energy_eV": 0.31, "lengths_Å": {"H111–C146": 1.44, "Ga145–N103": 1.93, "N109–H111": 1.32, "Ga145–C146": 2.23, "H104–N109": 1.02, "N103–H104": 2.46}, "angles_deg": {"N109–H111–C146": 170, "Ga145–C146–H111": 70, "C146–Ga145–N103": 108, "H104–N103–Ga145": 73}, "imaginary_wavenumber_per_cm": 1154, "bonded_neighbours_Å": {"N103": "H105 1.02, Al87 1.80, Ga145 1.93", "H104": "N109 1.02", "N109": "H104 1.02, H110 1.02, H111 1.32, Al89 1.88", "H111": "N109 1.32", "Ga145": "N103 1.93, C154 1.99, C150 1.99, C146 2.23", "C146": "H148 1.10, H147 1.10, H149 1.10, Ga145 2.23"}, "bader_charges_e": {"N103": -1.76, "H104": 0.45, "N109": -1.55, "H111": 0.39, "Ga145": 1.41, "C146": -0.43}, "gap_eV": {"r²SCAN+rVV10": 3.28, "HSE06-D3(BJ)": 3.98}, "dipole_e_Å": -0.44}, {"state": "the path's end", "is": "a minimum", "energy_eV": -0.77, "lengths_Å": {"H111–C146": 1.09, "Ga145–N103": 1.86, "N109–H111": 3.44, "Ga145–C146": 3.7, "H104–N109": 1.02, "N103–H104": 2.26}, "bonded_neighbours_Å": {"N103": "H105 1.03, Al87 1.83, Ga145 1.86", "H104": "N109 1.02", "N109": "H110 1.01, H104 1.02, Al89 1.82", "H111": "C146 1.09", "Ga145": "N103 1.86, C150 1.97, C154 1.97", "C146": "H147 1.09, H149 1.09, H148 1.09, H111 1.09"}, "bader_charges_e": {"N103": -1.76, "H104": 0.45, "N109": -1.64, "H111": -0.06, "Ga145": 1.36, "C146": 0.07}, "gap_eV": {"r²SCAN+rVV10": 3.99, "HSE06-D3(BJ)": 4.73}, "dipole_e_Å": -0.02}, {"state": "the surface after the step", "is": "a minimum", "lengths_Å": {"Ga145–N103": 1.85, "H104–N109": 1.02, "N103–H104": 2.24}, "stiff_vibrations_per_cm": [1577, 3398, 3408, 3546], "bonded_neighbours_Å": {"N103": "H105 1.02, Al87 1.83, Ga145 1.85", "H104": "N109 1.02", "N109": "H110 1.01, H104 1.02, Al89 1.83", "Ga145": "N103 1.85, C150 1.96, C154 1.97"}, "bader_charges_e": {"N103": -1.73, "H104": 0.44, "N109": -1.64, "Ga145": 1.33}, "gap_eV": {"r²SCAN+rVV10": 4.11, "HSE06-D3(BJ)": 4.9}, "band_edges_from_the_vacuum_eV": {"r²SCAN+rVV10": {"highest_filled": -5.38, "lowest_empty": -1.27}, "HSE06-D3(BJ)": {"highest_filled": -6.02, "lowest_empty": -1.12}}, "dipole_e_Å": -0.05}, {"state": "the leaving gas", "is": "a molecule of CH₄", "lengths_Å": {"H111–C146": 1.09}, "bonded_neighbours_Å": {"H111": "C146 1.09", "C146": "H149 1.09, H147 1.09, H111 1.09, H148 1.09"}, "bader_charges_e": {"H111": 0.01, "C146": 0.01}, "homo_lumo_gap_eV": {"r²SCAN+rVV10": 9.67, "HSE06-D3(BJ)": 10.15}}]}, "structures": {"about": "Positions in Å of the reacting groups and the atoms that hold them, with the vacuum along +z. The slab is periodic in its plane, so two bonded atoms may be printed a cell apart. The minima and saddles are r²SCAN+rVV10's.", "the path's start": "Al87 0.60 8.77 17.52; Al89 3.35 10.21 17.53; N103 0.85 8.28 19.33; H104 1.85 8.16 19.53; H105 0.41 7.38 19.52; N109 3.64 9.60 19.23; H110 4.53 9.96 19.59; H111 2.96 9.80 19.96; Ga145 0.27 9.31 21.12; C146 1.19 11.08 21.00; H147 0.61 11.80 21.58; H148 1.19 11.43 19.96; H149 2.22 11.10 21.38; C150 0.91 7.97 22.42; H151 2.00 7.84 22.37; H152 0.45 6.99 22.25; H153 0.67 8.27 23.45; C154 -1.71 9.57 20.95; H155 -1.96 9.77 19.90; H156 -2.33 8.75 21.31; H157 -1.97 10.47 21.52", "the saddle": "Al87 0.61 8.74 17.58; Al89 3.32 10.22 17.49; N103 0.91 8.11 19.25; H104 3.27 8.77 19.53; H105 0.29 7.31 19.40; N109 3.41 9.76 19.31; H110 4.28 10.09 19.73; H111 2.45 10.25 20.06; Ga145 1.07 8.83 21.03; C146 1.51 11.01 20.85; H147 1.38 11.04 21.94; H148 0.57 11.32 20.40; H149 2.24 11.81 20.66; C150 2.61 8.02 22.00; H151 3.29 8.78 22.40; H152 3.19 7.36 21.35; H153 2.26 7.42 22.85; C154 -0.71 9.00 21.89; H155 -1.40 9.56 21.24; H156 -1.16 8.02 22.09; H157 -0.66 9.53 22.85", "the path's end": "Al87 0.60 8.74 17.57; Al89 3.33 10.22 17.53; N103 0.77 8.08 19.27; H104 2.87 8.86 19.52; H105 0.00 7.40 19.32; N109 3.50 9.61 19.25; H110 3.66 10.20 20.05; H111 1.79 11.78 21.30; Ga145 0.71 8.81 20.99; C146 1.26 12.28 22.12; H147 1.32 11.68 23.02; H148 0.22 12.41 21.83; H149 1.72 13.26 22.29; C150 2.28 8.71 22.16; H151 2.68 9.70 22.39; H152 3.08 8.11 21.72; H153 1.98 8.26 23.11; C154 -1.06 9.35 21.67; H155 -1.69 9.76 20.88; H156 -1.57 8.49 22.10; H157 -0.97 10.10 22.46"}, "notes_on_the_results": {"doubts": ["The products apart lie below the path's end, so the surface or the molecule has rearranged, and the desorption energy is no plain binding energy."]}, "run_times": ["search for the step's paths with the learned potential PET-MAD and D3(BJ) (157 atoms): 12,318 s on 16 vCPUs (AMD EPYC).", "first guesses at the step's saddles with the learned potential PET-MAD and D3(BJ) (157 atoms): 639 s on 16 vCPUs (AMD EPYC).", "searches for saddles and their ends with a learned potential, and not DFT, 3 runs (157 atoms): 30 to 319 s each on one shared H100.", "turning groups about their bonds, with no energies: 3 s on 4 vCPUs (Intel Xeon).", "relaxations with a learned potential, and not DFT, 2 runs (152 to 157 atoms): 29 to 33 s each on one shared H100.", "checks of the proposed structures with the learned potential PET-MAD and D3(BJ), 2 runs (157 atoms): 47 to 528 s each on 8 vCPUs (AMD EPYC).", "r²SCAN+rVV10 relaxation in VASP, with the learned potential PET-MAD choosing the steps, 10 runs (144 to 157 atoms): 300 to 1,563 s each on 32 vCPUs (AMD EPYC, Intel Xeon).", "r²SCAN+rVV10 single point in VASP, after a rough start in RPBE, 13 runs (144 to 157 atoms): 178 to 748 s each on 32 vCPUs (AMD EPYC, Intel Xeon).", "r²SCAN+rVV10 relaxation of a molecule in VASP, with the learned potential PET-MAD choosing the steps, 3 runs (5 to 13 atoms): 151 to 440 s each on 8 vCPUs (AMD EPYC, Intel Xeon).", "r²SCAN+rVV10 single point of a molecule in VASP, after a rough start in RPBE, 3 runs (5 to 13 atoms): 105 to 241 s each on 8 vCPUs (AMD EPYC, Intel Xeon).", "r²SCAN+rVV10 search for saddles and their ends in VASP, with the learned potential PET-MAD choosing the steps (157 atoms): 11,873 s on 32 vCPUs (AMD EPYC).", "search for the lowest product with the learned potential PET-MAD and D3(BJ) (157 atoms): 659 s on 16 vCPUs (Intel Xeon).", "rev-vdW-DF2 single point in VASP, after a rough start in RPBE, 6 runs (144 to 157 atoms): 207 to 414 s each on 16 vCPUs (AMD EPYC, Intel Xeon).", "RPBE single point in VASP, after a rough start in RPBE, 6 runs (144 to 157 atoms): 116 to 239 s each on 16 vCPUs (AMD EPYC).", "HSE06-D3(BJ) single point in VASP, after a rough start in RPBE, 6 runs (144 to 157 atoms): 291 to 726 s each on 32 vCPUs (AMD EPYC, Intel Xeon).", "rev-vdW-DF2 single point of a molecule in VASP, after a rough start in RPBE, 2 runs (5 to 13 atoms): 45 to 92 s each on 8 vCPUs (AMD EPYC).", "RPBE single point of a molecule in VASP, after a rough start in RPBE, 2 runs (5 to 13 atoms): 27 to 66 s each on 8 vCPUs (AMD EPYC, Intel Xeon).", "HSE06-D3(BJ) single point of a molecule in VASP, after a rough start in RPBE, 2 runs (5 to 13 atoms): 24 to 95 s each on 8 vCPUs (AMD EPYC, Intel Xeon).", "r²SCAN+rVV10 force constants by finite differences in VASP, 5 runs (144 to 157 atoms): 3,189 to 8,990 s each on 32 vCPUs (AMD EPYC).", "r²SCAN+rVV10 force constants by finite differences in VASP, 2 runs (5 to 13 atoms): 713 to 4,531 s each on 8 vCPUs (AMD EPYC, Intel Xeon)."]}